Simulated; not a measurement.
{"material": "amorphous SiO₂/largely crystalline HfO₂ with an oxide layer of 75% U and 25% Be", "family": "dipole layers between amorphous silica and largely crystalline hafnia", "design": {"dopant": "Be", "codopant": "U", "share": 75}, "added_cations_1e14_per_cm2": {"Be": 1.81, "U": 5.44}, "method": "Learned potentials made this structure. NEP89 quenched the two films, and PET-MAD relaxed them, and then, with every mass set to 25 u, melted the middle of the stack at 5000 K, held it at 3200 K for 4.5 ps, cooled it to 1400 K in 9 ps and then to 100 K, and relaxed it. r²SCAN at 500 eV (PAW, Γ point, dipole correction) then relaxed it for up to 12 steps, towards 0.12 eV/Å. Atoms tagged 0 stayed where the potentials put them, and those tagged 2 moved as one body. The undoped stacks' and crystalline oxides' values were calculated beforehand in the DFT code, with the same PAW files. A threshold shift is the vacuum step of a blank, which is the same stack with a layer of HfO₂, less this stack's.", "check_against_measurements": "This method missed its check: for six elements, differences between mean shifts were 0.32 V off, where 0.25 was allowed and predicting no change gives 0.44. That supports a large change's direction, and not its size. The other quantities are unchecked. No measured shift was compared for Be. No measured shift was compared for U.", "limits": "There is no silicon channel, gate metal or fixed charge, and the layer was put at the interface by hand. The potentials have no explicit long-range electrostatics. PET-MAD's energies favour large dipoles more than r²SCAN's do, so it probably exaggerates differences between layers. The slab's free faces can set its gap. The melt's height is fixed by an assumed volume for each oxide, which the added thickness mostly repeats.", "note": "This is one small glass. Its step scatters from glass to glass by 0.6 to 1.2 V, depending on the layer, so only the mean of many is a prediction. A state's shares are as the DFT code divides it among the atoms, and another division would give other shares.", "zero_of_the_shifts": "The blank only adds HfO₂ to HfO₂, which should shift nothing, yet its vacuum step lies 0.26 ± 0.05 V from that of the stack with no layer, for an unknown cause. So the zero of these shifts is unsure by about that much, and those from the blank were mostly more negative than the measured ones. This layer's mean shift is negative from the blank and positive from the stack with no layer, so the calculation doesn't show which way it moves a threshold.", "threshold_shift_of_all_cells_V": {"mean": -0.044, "standard_error": 0.062, "cells": 123, "mean_from_the_stack_with_no_layer": 0.228}, "r2SCAN": {"vacuum_step_hafnia_less_silica_eV": -1.15, "slab_gap_eV": 1.52, "highest_filled_state_shares": {"Si": 0.0, "O": 0.95, "Hf": 0.04, "U": 0.01, "Be": 0.0}, "lowest_empty_state_shares": {"Si": 0.0, "O": 0.09, "Hf": 0.0, "U": 0.91, "Be": 0.0}, "threshold_shift_V": -0.376, "largest_force_left_eV_per_angstrom": 0.088, "dopants": {"Be": {"effective_coordination_number": 3.43, "oxygen_bond_angstrom": 1.576, "share_of_its_oxygens_on_Si": 0.29, "share_of_its_oxygens_on_Hf": 0.86}, "U": {"effective_coordination_number": 4.55, "oxygen_bond_angstrom": 2.022, "share_of_its_oxygens_on_Si": 0.26, "share_of_its_oxygens_on_Hf": 0.56}}, "Si_O_Si_bridges": 43, "oxygens_on_one_Si": 10, "O_O_bonds": 0}, "structure_from_the_learned_potentials": {"cell_angstrom": [10.5, 10.5, 30.0], "elements": "Si Si O O Si O Si O Si Si O O O O O O Si O O Si O O Si O O O O O Si O O O O Si O O Si Si O O Si O Si Si O O Si Si O O O O O O Si O O O O O O O Si O O Si O Si Si O O Si O O O Hf Hf O Hf Hf O Hf Hf O O O O O O Hf O O O O O O O O O Hf Hf O O O Hf Hf O O O Hf O O O O Hf O Hf O O Hf Hf O Hf Hf Hf Hf O O O O O Hf O Hf O O O O O Hf O O O Hf O O U Be U O U O U O O O O O O U O O Be O O O O O O U O O", "tags": "1010111100011110001000011011000000011001111000111010100111000110000100011122122211121221221112212221211211121222212111221211212111222211212111221111111111111111111111111111", "positions_angstrom": [[0.798, 3.745, 11.86], [3.743, 7.962, 6.231], [6.959, 5.598, 16.051], [6.683, 7.696, 8.126], [10.028, 6.541, 12.055], [1.306, 7.999, 9.467], [6.054, 9.752, 12.27], [2.71, 5.632, 9.295], [7.82, 4.75, 7.284], [2.595, 2.684, 7.561], [5.491, 1.182, 6.398], [3.666, 3.134, 18.67], [5.898, 6.144, 13.054], [5.729, 0.694, 12.918], [5.924, 9.999, 10.633], [7.615, 5.301, 8.803], [2.109, 6.927, 8.541], [10.08, 1.79, 8.397], [6.499, 6.638, 10.615], [6.416, 6.373, 9.011], [4.412, 10.348, 8.36], [3.906, 3.559, 7.88], [4.159, 0.345, 6.823], [7.493, 9.417, 13.009], [5.001, 8.584, 12.623], [9.396, 4.462, 7.121], [4.857, 3.011, 12.579], [4.188, 1.479, 10.545], [6.806, 7.455, 6.514], [1.114, 6.364, 7.409], [6.284, 1.548, 8.894], [2.072, 2.208, 8.997], [2.573, 7.153, 5.379], [4.028, 4.717, 9.001], [5.128, 5.672, 8.348], [0.16, 3.481, 10.375], [10.184, 8.227, 9.625], [6.64, 1.864, 7.329], [7.368, 5.939, 6.259], [5.018, 7.61, 15.08], [9.652, 0.314, 11.343], [1.466, 1.296, 14.623], [8.571, 10.38, 13.857], [9.496, 8.738, 6.586], [3.752, 9.564, 5.931], [1.523, 3.654, 6.887], [3.871, 2.889, 11.331], [0.575, 2.119, 9.616], [4.446, 4.082, 10.385], [0.493, 5.216, 5.191], [8.502, 6.256, 12.617], [6.892, 3.44, 7.052], [8.319, 1.275, 11.297], [9.544, 8.254, 8.148], [1.056, 6.641, 5.817], [9.727, 6.969, 10.523], [9.582, 9.518, 10.366], [0.514, 1.008, 10.777], [3.296, 7.754, 7.796], [2.926, 1.389, 6.67], [8.011, 1.134, 6.931], [7.247, 4.247, 11.625], [7.042, 5.828, 11.948], [10.473, 7.84, 5.634], [5.292, 7.533, 5.899], [9.605, 1.288, 6.903], [10.063, 10.273, 6.521], [5.188, 0.563, 9.629], [0.107, 3.94, 6.183], [7.954, 8.522, 6.044], [10.096, 2.412, 5.795], [4.794, 7.237, 13.511], [1.692, 10.419, 18.113], [9.121, 9.0, 20.48], [1.957, 4.002, 22.992], [8.676, 0.501, 24.374], [8.1, 0.33, 20.838], [4.675, 7.507, 22.798], [3.43, 0.503, 24.383], [6.091, 2.253, 23.273], [2.511, 6.198, 16.133], [0.204, 3.178, 15.117], [9.068, 6.053, 15.912], [9.927, 4.005, 22.787], [4.91, 8.862, 17.126], [9.926, 0.504, 22.791], [4.726, 2.256, 24.75], [4.451, 2.492, 20.86], [4.676, 0.507, 22.795], [0.843, 5.753, 23.273], [9.702, 0.772, 19.489], [8.097, 1.442, 13.938], [1.166, 5.633, 21.184], [9.924, 7.504, 22.788], [1.956, 7.505, 22.993], [1.75, 4.709, 18.772], [9.974, 2.256, 24.748], [7.534, 9.254, 24.797], [7.533, 5.749, 24.802], [6.141, 7.412, 16.909], [6.09, 9.253, 23.275], [9.541, 9.395, 17.681], [0.245, 5.299, 14.89], [2.283, 2.254, 24.809], [10.43, 5.411, 19.382], [0.286, 9.506, 19.331], [7.212, 2.2, 21.17], [2.284, 9.254, 24.808], [1.266, 9.226, 21.148], [3.428, 7.503, 24.385], [7.205, 0.503, 22.982], [4.676, 4.011, 22.798], [1.956, 0.503, 22.995], [10.413, 7.723, 15.756], [0.843, 2.253, 23.277], [3.709, 5.385, 20.64], [7.784, 7.592, 20.782], [6.709, 3.575, 14.193], [9.975, 9.25, 24.748], [8.679, 7.5, 24.374], [8.851, 0.755, 17.578], [7.532, 2.251, 24.796], [2.106, 7.463, 20.782], [7.771, 4.082, 20.63], [0.842, 9.252, 23.276], [3.115, 4.517, 17.222], [7.206, 4.003, 22.983], [4.861, 3.659, 16.39], [8.895, 5.934, 20.68], [7.24, 0.557, 19.058], [7.202, 7.501, 22.99], [3.428, 4.003, 24.384], [9.974, 5.751, 24.745], [8.679, 4.001, 24.372], [0.066, 3.075, 13.126], [7.132, 1.695, 16.818], [4.725, 5.754, 24.759], [6.524, 3.581, 18.976], [2.282, 5.754, 24.804], [5.036, 6.6, 19.664], [8.864, 3.853, 15.877], [6.788, 7.432, 19.0], [4.727, 9.256, 24.754], [6.088, 5.751, 23.281], [8.888, 10.056, 15.395], [9.492, 5.851, 17.731], [1.56, 7.12, 14.68], [4.046, 8.645, 15.898], [2.76, 3.696, 20.664], [7.976, 7.807, 16.229], [5.406, 1.851, 19.077], [1.908, 3.386, 16.143], [6.808, 3.592, 16.24], [6.711, 9.314, 21.235], [9.881, 10.355, 12.885], [6.376, 5.801, 21.098], [3.8, 1.034, 16.585], [10.322, 1.69, 16.613], [9.367, 3.702, 19.629], [1.999, 0.715, 16.322], [0.289, 7.598, 13.045], [4.492, 0.347, 19.252], [9.223, 8.772, 16.241], [2.349, 3.214, 11.766], [1.479, 2.38, 21.022], [2.595, 8.927, 15.394], [3.239, 6.754, 13.419], [3.755, 7.997, 19.938], [0.623, 5.343, 12.042], [6.868, 2.406, 12.558], [0.791, 7.472, 19.276], [4.746, 5.967, 17.835]]}, "structure_after_r2SCAN": {"cell_angstrom": [10.5, 10.5, 30.0], "elements": "Si Si O O Si O Si O Si Si O O O O O O Si O O Si O O Si O O O O O Si O O O O Si O O Si Si O O Si O Si Si O O Si Si O O O O O O Si O O O O O O O Si O O Si O Si Si O O Si O O O Hf Hf O Hf Hf O Hf Hf O O O O O O Hf O O O O O O O O O Hf Hf O O O Hf Hf O O O Hf O O O O Hf O Hf O O Hf Hf O Hf Hf Hf Hf O O O O O Hf O Hf O O O O O Hf O O O Hf O O U Be U O U O U O O O O O O U O O Be O O O O O O U O O", "tags": "1010111100011110001000011011000000011001111000111010100111000110000100011122122211121221221112212221211211121222212111221211212111222211212111221111111111111111111111111111", "positions_angstrom": [[0.821, 3.667, 11.858], [3.743, 7.962, 6.231], [6.976, 5.363, 16.074], [6.683, 7.696, 8.126], [10.017, 6.458, 12.024], [1.302, 7.981, 9.481], [6.049, 9.66, 12.226], [2.711, 5.63, 9.297], [7.82, 4.75, 7.284], [2.595, 2.684, 7.561], [5.491, 1.182, 6.398], [3.718, 2.953, 18.585], [5.888, 5.996, 13.011], [5.718, 0.6, 12.89], [5.915, 9.949, 10.602], [7.615, 5.301, 8.803], [2.109, 6.927, 8.541], [10.08, 1.79, 8.397], [6.511, 6.603, 10.622], [6.416, 6.373, 9.011], [4.412, 10.348, 8.36], [3.906, 3.559, 7.88], [4.159, 0.345, 6.823], [7.498, 9.323, 12.936], [5.023, 8.473, 12.602], [9.396, 4.462, 7.121], [4.887, 2.966, 12.577], [4.217, 1.463, 10.545], [6.806, 7.455, 6.514], [1.114, 6.364, 7.409], [6.284, 1.548, 8.894], [2.072, 2.208, 8.997], [2.573, 7.153, 5.379], [4.028, 4.717, 9.001], [5.128, 5.672, 8.348], [0.159, 3.425, 10.39], [10.179, 8.181, 9.619], [6.64, 1.864, 7.329], [7.368, 5.939, 6.259], [4.98, 7.383, 15.029], [9.68, 0.261, 11.318], [1.548, 1.022, 14.615], [8.575, 10.258, 13.793], [9.496, 8.738, 6.586], [3.752, 9.564, 5.931], [1.523, 3.654, 6.887], [3.898, 2.873, 11.319], [0.582, 2.08, 9.608], [4.458, 4.076, 10.386], [0.493, 5.216, 5.191], [8.502, 6.154, 12.602], [6.892, 3.44, 7.052], [8.356, 1.234, 11.279], [9.544, 8.254, 8.148], [1.056, 6.641, 5.817], [9.728, 6.901, 10.5], [9.569, 9.457, 10.373], [0.542, 0.943, 10.748], [3.296, 7.754, 7.796], [2.926, 1.389, 6.67], [8.011, 1.134, 6.931], [7.263, 4.149, 11.565], [7.048, 5.724, 11.91], [10.473, 7.84, 5.634], [5.292, 7.533, 5.899], [9.605, 1.288, 6.903], [10.063, 10.273, 6.521], [5.2, 0.547, 9.616], [0.107, 3.94, 6.183], [7.954, 8.522, 6.044], [10.096, 2.412, 5.795], [4.788, 7.097, 13.444], [1.681, 10.143, 18.058], [9.104, 8.625, 20.323], [1.966, 3.589, 22.816], [8.686, 0.088, 24.198], [8.011, -0.07, 20.658], [4.684, 7.094, 22.622], [3.439, 0.09, 24.207], [6.1, 1.84, 23.097], [2.543, 5.985, 15.994], [0.249, 2.945, 15.083], [9.088, 5.846, 15.818], [9.937, 3.592, 22.612], [4.978, 8.728, 17.025], [9.936, 0.091, 22.616], [4.735, 1.844, 24.574], [4.365, 2.045, 20.672], [4.685, 0.094, 22.62], [0.853, 5.34, 23.098], [9.654, 0.423, 19.393], [8.119, 1.327, 13.911], [1.126, 5.214, 21.0], [9.934, 7.092, 22.612], [1.965, 7.092, 22.817], [1.738, 4.385, 18.593], [9.983, 1.843, 24.572], [7.543, 8.841, 24.621], [7.543, 5.336, 24.626], [6.157, 7.234, 16.844], [6.1, 8.84, 23.1], [9.548, 9.133, 17.547], [0.3, 5.102, 14.856], [2.292, 1.841, 24.633], [10.398, 5.013, 19.216], [0.272, 9.137, 19.224], [7.141, 1.814, 20.966], [2.294, 8.841, 24.632], [1.27, 8.827, 20.992], [3.438, 7.09, 24.209], [7.215, 0.09, 22.806], [4.685, 3.598, 22.622], [1.965, 0.09, 22.819], [10.424, 7.538, 15.648], [0.852, 1.84, 23.101], [3.66, 5.128, 20.542], [7.83, 7.183, 20.671], [6.816, 3.472, 14.155], [9.984, 8.837, 24.572], [8.689, 7.087, 24.198], [8.851, 0.491, 17.5], [7.542, 1.838, 24.621], [2.105, 7.053, 20.615], [7.69, 3.681, 20.365], [0.851, 8.84, 23.1], [3.167, 4.3, 17.104], [7.215, 3.59, 22.807], [4.913, 3.41, 16.264], [8.877, 5.487, 20.532], [7.173, 0.19, 18.854], [7.212, 7.088, 22.814], [3.438, 3.59, 24.208], [9.984, 5.338, 24.569], [8.688, 3.588, 24.197], [0.127, 2.917, 13.102], [7.128, 1.488, 16.67], [4.735, 5.341, 24.584], [6.462, 3.231, 18.732], [2.292, 5.341, 24.628], [5.03, 6.298, 19.567], [8.926, 3.661, 15.857], [6.797, 7.101, 18.874], [4.737, 8.843, 24.578], [6.098, 5.338, 23.105], [8.866, 9.877, 15.32], [9.487, 5.707, 17.632], [1.567, 6.94, 14.594], [4.07, 8.438, 15.849], [2.783, 3.366, 20.551], [7.962, 7.591, 16.054], [5.259, 1.411, 18.838], [1.98, 3.127, 16.031], [6.869, 3.394, 16.28], [6.686, 8.88, 21.058], [9.901, 10.28, 12.855], [6.366, 5.393, 20.919], [3.811, 0.893, 16.896], [10.385, 1.44, 16.574], [9.241, 3.34, 19.251], [2.023, 0.463, 16.317], [0.294, 7.519, 12.999], [4.514, -0.116, 19.307], [9.198, 8.565, 16.111], [2.38, 3.184, 11.759], [1.477, 2.056, 20.823], [2.605, 8.764, 15.389], [3.22, 6.648, 13.292], [3.735, 7.68, 19.794], [0.605, 5.255, 12.073], [6.879, 2.318, 12.554], [0.782, 7.114, 19.127], [4.712, 5.745, 17.718]]}, "run_times": ["melt and quench of 2 cells with the learned potential PET-MAD, 64 runs (172 atoms): 2,895 to 4,950 s each on 4 vCPUs (AMD EPYC, Intel Xeon).", "r²SCAN relaxation, 128 runs (172 atoms): 465 to 4,455 s each on 16 vCPUs (AMD EPYC, Intel Xeon).", "HSE06 single point, 4 runs (172 atoms): 569 to 924 s each on 16 vCPUs (AMD EPYC)."]}